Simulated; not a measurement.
{"formula": "TeSe3O9", "space_group": "Cc", "property": "effective masses", "method": {"name": "r²SCAN without spin–orbit coupling or phonons, as the bare bands' conductivity masses, averaged over each edge's carriers at 300 K", "program": "The DFT code and BoltzTraP2 26.3.1"}, "notes": ["A carrier's mass is the harmonic mean over directions.", "The distance to the next band is the least at one k-point, among the states within 0.1 eV of the edge.", "A density-of-states mass gives the effective density of states at 300 K, and can lie under the conductivity mass where a band isn't parabolic.", "Coordinates of k are in the reciprocal axes of the conventional cell.", "The remaining notes are on the crystal's structure and ground state.", "The gap in r²SCAN is typically 20 to 30% too narrow, by our tests."], "caution": "Some of these results are doubtful; see the notes after them.", "values": {"electron_mass_mₑ": 3.1, "electron_masses_by_direction_mₑ": {"at 13° from a": 2.1, "at 13° from the normal to the ab plane": 3.1, "along b": 5.6}, "electron_density_of_states_mass_mₑ": 3.0, "effective_density_of_conduction_states_at_300_K_per_cm3": 1.3e+20, "conduction_bottom_at": "Γ", "distance_to_the_next_conduction_band_eV": 0.17, "hole_mass_mₑ": 18, "hole_masses_by_direction_mₑ": {"at 13° from the normal to the bc plane": 9.2, "along b": 35, "at 13° from c": 38}, "hole_density_of_states_mass_mₑ": 13, "effective_density_of_valence_states_at_300_K_per_cm3": 1.1e+21, "valence_top_at": "zone-boundary point k = (1, 0, −1)", "distance_to_the_next_valence_band_eV": 0.0}, "structure": {"cell": {"a": 12.935, "b": 8.326, "c": 10.275, "beta": 135.71}, "sites": [["Te", "4a", 0, -0.0566, 0], ["Se", "4a", 0.074, 0.2531, 0.8427], ["Se", "4a", 0.1565, 0.2922, 0.2462], ["Se", "4a", 0.3238, 0.1433, 0.6599], ["O", "4a", 0.0299, 0.4193, 0.1717], ["O", "4a", 0.0587, 0.1014, 0.1817], ["O", "4a", 0.1019, 0.0631, 0.9497], ["O", "4a", 0.2004, 0.1573, 0.6852], ["O", "4a", 0.2494, 0.2951, 0.4947], ["O", "4a", 0.3125, 0.4926, 0.3046], ["O", "4a", 0.4665, 0.2447, 0.857], ["O", "4a", 0.4593, 0.1585, 0.3363], ["O", "4a", 0.451, 0.308, 0.1063]], "relaxed_in": "r²SCAN", "starting_structure": "a calculated one from the Alexandria database"}, "ground_state": {"method": "r²SCAN", "program": "dft", "energy_above_hull_meV_per_atom": 96, "magnetic_order": "none"}, "notes_on_the_results": {"notes": ["HSE06 puts the valence top at zone-boundary point k = (0.5, 0.5, −0.5), so the holes' masses may differ from these.", "The remaining notes are on the crystal's structure and ground state.", "The crystal's relaxation moved far from the starting structure."], "on_the_method": {"known_error": "We have no test on bands as narrow as its electrons' and holes', whose masses depend strongly on the functional, and whose real carriers often hop as small polarons."}}, "run_times": {"this_property": ["r²SCAN single point with band energies, 5 runs (26 atoms, 3×3×3 k-mesh): from 13 s (bands at 12 k-points) to 98 s (bands at 320 k-points) on 16 vCPUs (AMD EPYC), summing to 4.3 min.", "BoltzTraP2, band interpolation and Boltzmann transport (26 atoms, 7 bands, 286 irreducible k-points): 10 s on 4 vCPUs (AMD EPYC).", "Together these used 69 vCPU-minutes."]}}